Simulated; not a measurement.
{"material": "amorphous SiO₂/largely crystalline HfO₂ with an oxide layer of 75% Nb and 25% Mo", "family": "dipole layers between amorphous silica and largely crystalline hafnia", "design": {"dopant": "Mo", "codopant": "Nb", "share": 75}, "added_cations_1e14_per_cm2": {"Mo": 1.81, "Nb": 5.44}, "method": "Learned potentials made this structure. NEP89 quenched the two films, and PET-MAD relaxed them, and then, with every mass set to 25 u, melted the middle of the stack at 5000 K, held it at 3200 K for 4.5 ps, cooled it to 1400 K in 9 ps and then to 100 K, and relaxed it. r²SCAN at 500 eV (PAW, Γ point, dipole correction) then relaxed it for up to 12 steps, towards 0.12 eV/Å. Atoms tagged 0 stayed where the potentials put them, and those tagged 2 moved as one body. The undoped stacks' and crystalline oxides' values were calculated beforehand in the DFT code, with the same PAW files. A threshold shift is the vacuum step of a blank, which is the same stack with a layer of HfO₂, less this stack's.", "check_against_measurements": "This method missed its check: for six elements, differences between mean shifts were 0.32 V off, where 0.25 was allowed and predicting no change gives 0.44. That supports a large change's direction, and not its size. The other quantities are unchecked. No measured shift was compared for Mo. No measured shift was compared for Nb.", "limits": "There is no silicon channel, gate metal or fixed charge, and the layer was put at the interface by hand. The potentials have no explicit long-range electrostatics. PET-MAD's energies favour large dipoles more than r²SCAN's do, so it probably exaggerates differences between layers. The slab's free faces can set its gap. The melt's height is fixed by an assumed volume for each oxide, which the added thickness mostly repeats.", "note": "This is one small glass. Its step scatters from glass to glass by 0.6 to 1.2 V, depending on the layer, so only the mean of many is a prediction. A state's shares are as the DFT code divides it among the atoms, and another division would give other shares.", "zero_of_the_shifts": "The blank only adds HfO₂ to HfO₂, which should shift nothing, yet its vacuum step lies 0.26 ± 0.05 V from that of the stack with no layer, for an unknown cause. So the zero of these shifts is unsure by about that much, and those from the blank were mostly more negative than the measured ones. This layer's mean shift is negative from the blank and positive from the stack with no layer, so the calculation doesn't show which way it moves a threshold.", "threshold_shift_of_all_cells_V": {"mean": -0.178, "standard_error": 0.065, "cells": 124, "mean_from_the_stack_with_no_layer": 0.084}, "r2SCAN": {"vacuum_step_hafnia_less_silica_eV": -1.503, "slab_gap_eV": 2.902, "highest_filled_state_shares": {"Si": 0.0, "O": 0.95, "Hf": 0.05, "Nb": 0.0, "Mo": 0.0}, "lowest_empty_state_shares": {"Si": 0.0, "O": 0.35, "Hf": 0.03, "Nb": 0.12, "Mo": 0.5}, "threshold_shift_V": -0.024, "largest_force_left_eV_per_angstrom": 0.099, "dopants": {"Mo": {"effective_coordination_number": 4.27, "oxygen_bond_angstrom": 1.808, "share_of_its_oxygens_on_Si": 0.2, "share_of_its_oxygens_on_Hf": 0.6}, "Nb": {"effective_coordination_number": 5.14, "oxygen_bond_angstrom": 1.95, "share_of_its_oxygens_on_Si": 0.21, "share_of_its_oxygens_on_Hf": 0.64}}, "Si_O_Si_bridges": 44, "oxygens_on_one_Si": 8, "O_O_bonds": 0}, "structure_from_the_learned_potentials": {"cell_angstrom": [10.5, 10.5, 30.0], "elements": "Si Si O O Si O Si O Si Si O O O O O O Si O O Si O O Si O O O O O Si O O O O Si O O Si Si O O Si O Si Si O O Si Si O O O O O O Si O O O O O O O Si O O Si O Si Si O O Si O O O Hf Hf O Hf Hf O Hf Hf O O O O O O Hf O O O O O O O O O Hf Hf O O O Hf Hf O O O Hf O O O O Hf O Hf O O Hf Hf O Hf Hf Hf Hf O O O O O Hf O Hf O O O O O Hf O O O Hf O O O O Nb O O O O Nb Mo O Nb O Nb O Nb Nb Mo O O O O O O O O O O", "tags": "10101111000111100010000110110000000110011110001110101001110001100001000111221222111212212211122122212112111212222121112212112121112222112121112211111111111111111111111111111", "positions_angstrom": [[9.705, 5.0, 10.714], [3.743, 7.962, 6.178], [9.859, 6.456, 10.043], [6.683, 7.696, 8.072], [7.3, 6.297, 11.775], [1.352, 7.963, 9.435], [6.318, 10.117, 12.087], [2.704, 5.61, 9.238], [7.82, 4.75, 7.23], [2.595, 2.684, 7.507], [5.491, 1.182, 6.344], [3.559, 0.773, 14.183], [3.897, 7.331, 13.609], [6.018, 0.925, 12.977], [5.621, 10.064, 10.627], [7.615, 5.301, 8.749], [2.109, 6.927, 8.487], [10.08, 1.79, 8.343], [6.351, 6.72, 10.52], [6.416, 6.373, 8.957], [4.412, 10.348, 8.306], [3.906, 3.559, 7.826], [4.159, 0.345, 6.77], [7.892, 10.126, 11.788], [5.908, 8.823, 12.945], [9.396, 4.462, 7.067], [2.495, 3.562, 11.389], [4.189, 1.624, 10.477], [6.806, 7.455, 6.461], [1.114, 6.364, 7.355], [6.284, 1.548, 8.84], [2.072, 2.208, 8.943], [2.573, 7.153, 5.325], [4.028, 4.717, 8.947], [5.128, 5.672, 8.294], [10.253, 3.951, 9.583], [10.235, 7.939, 9.544], [6.64, 1.864, 7.275], [7.368, 5.939, 6.205], [0.166, 4.65, 11.986], [1.083, 3.312, 12.114], [8.197, 4.992, 11.395], [8.962, 8.961, 12.027], [9.496, 8.738, 6.533], [3.752, 9.564, 5.877], [1.523, 3.654, 6.834], [4.002, 3.041, 11.235], [0.494, 2.478, 9.505], [4.692, 4.165, 10.305], [0.493, 5.216, 5.138], [6.296, 6.211, 13.057], [6.892, 3.44, 6.998], [0.851, 0.614, 14.239], [9.544, 8.254, 8.094], [1.056, 6.641, 5.763], [9.908, 9.003, 10.714], [9.569, 9.226, 13.503], [0.484, 2.104, 11.122], [3.296, 7.754, 7.742], [2.926, 1.389, 6.616], [8.011, 1.134, 6.877], [9.764, 0.114, 16.474], [2.658, 7.296, 14.648], [10.473, 7.84, 5.58], [5.292, 7.533, 5.845], [9.605, 1.288, 6.849], [10.063, 10.273, 6.468], [5.113, 0.653, 9.553], [0.107, 3.94, 6.13], [7.954, 8.522, 5.99], [10.096, 2.412, 5.741], [5.496, 7.476, 13.704], [2.786, 4.035, 19.21], [5.667, 7.118, 18.833], [1.904, 3.99, 23.046], [8.624, 0.488, 24.427], [9.707, 1.872, 17.4], [4.623, 7.494, 22.852], [3.377, 0.491, 24.437], [6.038, 2.24, 23.327], [5.432, 4.059, 19.255], [2.323, 9.638, 18.316], [9.886, 3.887, 20.666], [9.875, 3.993, 22.841], [0.679, 2.199, 21.189], [9.874, 0.491, 22.845], [4.673, 2.244, 24.803], [5.465, 9.317, 21.148], [4.623, 0.494, 22.849], [0.791, 5.741, 23.327], [2.057, 5.794, 14.433], [5.833, 7.605, 15.308], [7.756, 1.182, 17.929], [9.872, 7.492, 22.842], [1.904, 7.492, 23.047], [3.185, 7.644, 16.17], [9.922, 2.243, 24.801], [7.482, 9.242, 24.851], [7.481, 5.736, 24.856], [6.994, 2.451, 19.466], [6.038, 9.241, 23.329], [3.336, 2.414, 20.941], [3.566, 2.867, 15.509], [2.231, 2.241, 24.862], [1.38, 7.4, 20.446], [10.005, 0.335, 20.647], [3.16, 6.119, 20.898], [2.232, 9.241, 24.862], [0.468, 5.652, 21.022], [3.376, 7.491, 24.439], [7.153, 0.49, 23.036], [4.623, 3.998, 22.852], [1.903, 0.491, 23.049], [2.819, 0.316, 19.862], [0.79, 2.24, 23.331], [5.91, 2.208, 21.232], [3.824, 3.762, 17.414], [0.241, 3.21, 18.886], [9.922, 9.237, 24.802], [8.627, 7.487, 24.428], [7.145, 5.551, 19.095], [7.48, 2.238, 24.85], [4.576, 0.671, 20.794], [4.73, 7.494, 20.65], [0.79, 9.24, 23.33], [9.14, 8.484, 18.025], [7.154, 3.991, 23.037], [8.616, 6.824, 18.866], [7.957, 3.775, 18.228], [10.131, 5.043, 15.42], [7.15, 7.488, 23.043], [3.376, 3.99, 24.438], [9.922, 5.738, 24.798], [8.626, 3.988, 24.426], [8.725, 1.951, 20.406], [0.592, 0.699, 18.858], [4.673, 5.741, 24.813], [8.897, 9.671, 19.61], [2.23, 5.741, 24.858], [4.158, 4.33, 20.792], [0.76, 9.172, 21.225], [8.042, 4.506, 20.542], [4.675, 9.243, 24.808], [6.036, 5.738, 23.334], [8.612, 2.91, 15.955], [1.341, 3.152, 13.718], [1.528, 8.376, 14.327], [0.759, 2.536, 16.146], [5.025, 1.972, 14.203], [0.768, 8.26, 18.678], [5.774, 2.969, 17.139], [3.101, 8.217, 19.622], [9.944, 8.08, 16.189], [6.207, 0.053, 17.365], [7.118, 3.844, 16.282], [1.903, 10.185, 16.395], [0.083, 9.408, 15.063], [4.58, 3.059, 12.731], [4.948, 7.43, 16.955], [4.486, 9.374, 17.605], [2.107, 1.273, 15.359], [1.965, 2.245, 19.475], [1.161, 4.392, 15.277], [5.872, 0.736, 15.714], [8.325, 7.489, 12.115], [7.204, 8.999, 17.301], [6.261, 3.533, 14.717], [4.5, 5.636, 17.014], [5.79, 5.802, 21.135], [5.562, 0.936, 19.046], [7.127, 5.558, 16.752], [2.851, 1.887, 17.822], [2.009, 4.694, 16.801]]}, "structure_after_r2SCAN": {"cell_angstrom": [10.5, 10.5, 30.0], "elements": "Si Si O O Si O Si O Si Si O O O O O O Si O O Si O O Si O O O O O Si O O O O Si O O Si Si O O Si O Si Si O O Si Si O O O O O O Si O O O O O O O Si O O Si O Si Si O O Si O O O Hf Hf O Hf Hf O Hf Hf O O O O O O Hf O O O O O O O O O Hf Hf O O O Hf Hf O O O Hf O O O O Hf O Hf O O Hf Hf O Hf Hf Hf Hf O O O O O Hf O Hf O O O O O Hf O O O Hf O O O O Nb O O O O Nb Mo O Nb O Nb O Nb Nb Mo O O O O O O O O O O", "tags": "10101111000111100010000110110000000110011110001110101001110001100001000111221222111212212211122122212112111212222121112212112121112222112121112211111111111111111111111111111", "positions_angstrom": [[9.78, 4.955, 10.664], [3.743, 7.962, 6.178], [9.88, 6.414, 9.996], [6.683, 7.696, 8.072], [7.378, 6.112, 11.73], [1.356, 7.968, 9.428], [6.267, 9.79, 12.002], [2.708, 5.613, 9.243], [7.82, 4.75, 7.23], [2.595, 2.684, 7.507], [5.491, 1.182, 6.344], [3.684, 0.416, 14.136], [3.934, 6.79, 13.61], [5.985, 0.619, 12.865], [5.652, 9.916, 10.518], [7.615, 5.301, 8.749], [2.109, 6.927, 8.487], [10.08, 1.79, 8.343], [6.428, 6.684, 10.529], [6.416, 6.373, 8.957], [4.412, 10.348, 8.306], [3.906, 3.559, 7.826], [4.159, 0.345, 6.77], [7.849, 9.808, 11.847], [5.749, 8.488, 12.798], [9.396, 4.462, 7.067], [2.52, 3.435, 11.476], [4.222, 1.541, 10.484], [6.806, 7.455, 6.461], [1.114, 6.364, 7.355], [6.284, 1.548, 8.84], [2.072, 2.208, 8.943], [2.573, 7.153, 5.325], [4.028, 4.717, 8.947], [5.128, 5.672, 8.294], [10.351, 3.953, 9.523], [10.241, 7.908, 9.53], [6.64, 1.864, 7.275], [7.368, 5.939, 6.205], [0.231, 4.626, 11.944], [1.062, 3.236, 12.118], [8.259, 4.829, 11.285], [9.008, 8.742, 12.079], [9.496, 8.738, 6.533], [3.752, 9.564, 5.877], [1.523, 3.654, 6.834], [4.023, 2.954, 11.241], [0.509, 2.458, 9.49], [4.655, 4.12, 10.314], [0.493, 5.216, 5.138], [6.36, 5.899, 12.974], [6.892, 3.44, 6.998], [1.047, 0.312, 14.319], [9.544, 8.254, 8.094], [1.056, 6.641, 5.763], [9.912, 8.904, 10.749], [9.678, 9.038, 13.508], [0.445, 2.07, 11.093], [3.296, 7.754, 7.742], [2.926, 1.389, 6.616], [8.011, 1.134, 6.877], [9.958, -0.368, 16.522], [2.709, 6.891, 14.663], [10.473, 7.84, 5.58], [5.292, 7.533, 5.845], [9.605, 1.288, 6.849], [10.063, 10.273, 6.468], [5.149, 0.6, 9.545], [0.107, 3.94, 6.13], [7.954, 8.522, 5.99], [10.096, 2.412, 5.741], [5.502, 7.119, 13.611], [3.048, 3.49, 19.131], [5.909, 6.577, 18.705], [2.16, 3.428, 22.917], [8.88, -0.073, 24.299], [9.862, 1.473, 17.364], [4.878, 6.933, 22.724], [3.633, -0.071, 24.309], [6.294, 1.679, 23.199], [5.684, 3.535, 19.087], [2.53, 9.039, 18.205], [10.124, 3.342, 20.556], [10.13, 3.432, 22.713], [0.948, 1.655, 21.071], [10.129, -0.07, 22.717], [4.929, 1.683, 24.675], [5.708, 8.758, 21.01], [4.879, -0.067, 22.721], [1.046, 5.179, 23.199], [1.941, 5.471, 14.514], [5.932, 7.27, 15.19], [7.931, 0.656, 17.816], [10.128, 6.931, 22.714], [2.159, 6.931, 22.919], [3.296, 7.197, 16.18], [10.177, 1.682, 24.673], [7.737, 8.68, 24.723], [7.736, 5.175, 24.728], [7.237, 1.941, 19.337], [6.294, 8.679, 23.201], [3.597, 1.839, 20.819], [3.742, 2.509, 15.427], [2.486, 1.68, 24.734], [1.61, 6.837, 20.33], [10.26, -0.22, 20.521], [3.423, 5.535, 20.8], [2.487, 8.68, 24.734], [0.711, 5.088, 20.906], [3.631, 6.93, 24.311], [7.408, -0.071, 22.907], [4.879, 3.437, 22.723], [2.159, -0.07, 22.921], [3.093, -0.231, 19.692], [1.046, 1.679, 23.202], [6.17, 1.658, 21.101], [4.046, 3.347, 17.324], [0.512, 2.694, 18.803], [10.178, 8.676, 24.673], [8.882, 6.926, 24.3], [7.427, 5.037, 18.856], [7.735, 1.677, 24.722], [4.836, 0.107, 20.655], [4.982, 6.922, 20.533], [1.045, 8.679, 23.202], [9.333, 8.027, 17.869], [7.409, 3.43, 22.909], [8.849, 6.34, 18.707], [8.291, 3.172, 18.017], [10.143, 4.584, 15.753], [7.405, 6.927, 22.915], [3.631, 3.429, 24.31], [10.178, 5.177, 24.67], [8.882, 3.427, 24.298], [9.0, 1.414, 20.224], [0.858, 0.174, 18.782], [4.928, 5.18, 24.685], [9.116, 9.155, 19.498], [2.486, 5.18, 24.73], [4.437, 3.768, 20.678], [1.015, 8.628, 21.1], [8.275, 3.935, 20.315], [4.93, 8.682, 24.68], [6.292, 5.177, 23.206], [8.796, 2.26, 15.759], [1.187, 2.976, 13.71], [1.706, 8.066, 14.25], [0.931, 2.13, 16.138], [5.114, 1.687, 14.112], [0.978, 7.704, 18.585], [6.011, 2.522, 16.932], [3.336, 7.634, 19.525], [10.191, 7.628, 16.068], [6.397, -0.426, 17.224], [7.384, 3.316, 16.085], [2.103, 9.696, 16.349], [0.267, 9.068, 15.036], [4.64, 2.867, 12.729], [5.135, 6.986, 16.864], [4.686, 8.872, 17.531], [2.356, 0.857, 15.441], [2.225, 1.684, 19.37], [1.171, 4.006, 15.38], [5.988, 0.283, 15.613], [8.421, 7.249, 12.19], [7.384, 8.49, 17.158], [6.55, 3.112, 14.509], [4.711, 5.182, 16.85], [6.035, 5.237, 21.022], [5.75, 0.471, 18.895], [7.353, 5.022, 16.657], [3.052, 1.414, 17.634], [2.21, 4.254, 16.802]]}, "run_times": ["melt and quench of 2 cells with the learned potential PET-MAD, 64 runs (173 atoms): 2,499 to 8,274 s each on 4 vCPUs (AMD EPYC, Intel Xeon).", "r²SCAN relaxation, 127 runs (173 atoms): 129 to 1,338 s each on 16 vCPUs (AMD EPYC, Intel Xeon).", "HSE06 single point, 4 runs (173 atoms): 445 to 1,099 s each on 16 vCPUs (AMD EPYC, Intel Xeon)."]}